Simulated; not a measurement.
{"formula": "Sr2RhIrO8", "space_group": "P-1", "property": "electric field gradients and quadrupole couplings", "method": {"name": "r²SCAN", "program": "dft", "known_error": "These runs use the DFT code's usual PAW data, as the ground state did."}, "notes": ["The gradients are for atoms at rest. Vzz is the tensor's principal value of largest size. A coupling is the size of eQVzz/h, for the isotope's tabulated quadrupole moment Q (Stone, IAEA, INDC(NDS)-0833, 2021). A site's number counts its element's sites in the structure's order.", "Spin–orbit coupling is left out, which can move the gradients at and beside Ir. In our tests it moved some heavy elements' by next to nothing, and Bi's in Bi₂Se₃ by over half.", "The gradients are those of the magnetic state, whose order, uneven filling of the orbitals or slight distortion can give a site a gradient or an asymmetry that the structure's symmetry forbids. Where it makes a site's atoms differ, the largest is given. An NQR line leaves out the hyperfine field of that order, which would split it.", "The remaining notes are on the crystal's structure and ground state.", "The ground state's two gaps alone don't show whether spin–orbit coupling has inverted the bands.", "The magnetic orders were compared without spin–orbit coupling, which is strong on Rh, and can change which is lowest.", "r²SCAN can choose the wrong magnetic order, or give one to a crystal that really has none."], "caution": "Some of these results are doubtful; see the notes after them.", "values": {"sites": {"Sr": {"Vzz_1e21_V_per_m2": -4.48, "asymmetry": 0.66, "isotope": "87Sr", "quadrupole_coupling_size_MHz": 33.1, "highest_NQR_line_MHz": 5.31}, "Rh": {"Vzz_1e21_V_per_m2": 4.48, "asymmetry": 0.29}, "Ir": {"Vzz_1e21_V_per_m2": -19.4, "asymmetry": 0.37, "Vzz_axis": "at 90° to its shortest bond (to O)", "isotope": "191Ir", "quadrupole_coupling_size_MHz": 383, "highest_NQR_line_MHz": 196}, "O1": {"Vzz_1e21_V_per_m2": 2.9, "asymmetry": 0.8, "isotope": "17O", "quadrupole_coupling_size_MHz": 1.8, "highest_NQR_line_MHz": 0.491}, "O2": {"Vzz_1e21_V_per_m2": 6.63, "asymmetry": 0.7, "isotope": "17O", "quadrupole_coupling_size_MHz": 4.11, "highest_NQR_line_MHz": 1.14}, "O3": {"Vzz_1e21_V_per_m2": 3.02, "asymmetry": 0.71, "isotope": "17O", "quadrupole_coupling_size_MHz": 1.87, "highest_NQR_line_MHz": 0.518}, "O4": {"Vzz_1e21_V_per_m2": 7.09, "asymmetry": 0.93, "isotope": "17O", "quadrupole_coupling_size_MHz": 4.39, "highest_NQR_line_MHz": 1.17}}}, "structure": {"cell": {"a": 5.22, "b": 6.097, "c": 6.138, "alpha": 76.14, "beta": 69.93, "gamma": 74.52}, "sites": [["Sr", "2i", 0.3813, 0.8225, 0.3391], ["Rh", "1a", 0, 0, 0], ["Ir", "1c", 0, 0.5, 0], ["O", "2i", 0.1938, 0.0307, 0.6788], ["O", "2i", 0.2121, 0.6789, 0.0684], ["O", "2i", 0.2127, 0.5301, 0.6992], ["O", "2i", 0.2273, 0.1881, 0.0557]], "relaxed_in": "r²SCAN", "starting_structure": "a calculated one from the Alexandria database"}, "ground_state": {"method": "r²SCAN", "program": "dft", "energy_above_hull_meV_per_atom": 93, "magnetic_order": "antiferromagnetic"}, "notes_on_the_results": {"notes": ["By Löwdin's projections in the DFT code, Ir's d orbitals hold 6.48 electrons, and dxy + dx²−y² − (dxz + dyz)/2 − dz² is −0.33, with z along the axis of Vzz. These counts move charge from anions to cations, so they compare only between sites with like neighbours, and to about 0.03 electron. A positive imbalance makes Vzz more positive, but uneven p orbitals, which aren't counted, often outweigh it.", "The gradient at Ir is less sure than the known error says.", "Where the asymmetry is near 1, Vzz's sign and axis say little.", "The remaining notes are on the crystal's structure and ground state.", "Without a U, the gap in r²SCAN of a compound with moments on an open d shell can be several times too narrow."]}, "run_times": {"this_property": ["r²SCAN single point with electric field gradients (24 atoms, 105 k-points, spin-polarised): 31 s on 16 vCPUs (Intel Xeon).", "r²SCAN single point (24 atoms, 105 k-points, spin-polarised): 39 s on 16 vCPUs (AMD EPYC).", "Together these used 19 vCPU-minutes."]}}